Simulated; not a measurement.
{"formula": "Na2GeS3", "space_group": "P2_1/c", "property": "relaxed structure and formation energy", "method": {"name": "r²SCAN", "program": "dft", "known_error": "On compounds other than oxides and halides in our tests, it missed measured formation enthalpies by 0.06 eV per atom and volumes by 1.6% on average. Its competing phases and elements may have used any of our builds. Put on one zero, their energies agreed within 0.13 meV per atom in nine of ten, but about one magnetic run in fifty ended in another state."}, "notes": ["A learned potential took the relaxation's first steps, and DFT finished it. No distortion of lower symmetry was looked for, except any that an order of spins or orbitals brings, so the crystal may be unstable against one.", "The hull is built from a list of measured and predicted phases of these elements, in the same method. Most of those were relaxed by a learned potential and then loosely by DFT, which in a few left the potential's cell as it was.", "A label such as Na1 counts that element's sites, in the structure's order.", "The formation energy is relative to bcc Na, diamond Ge and orthorhombic S₈.", "The gap in r²SCAN is typically 20 to 30% too narrow, by our tests."], "caution": "Some of these results are doubtful; see the notes after them.", "structure": {"cell": {"a": 6.878, "b": 15.345, "c": 5.821, "beta": 113.61}, "sites": [["Na", "4e", 0.0499, 0.1671, 0.0155], ["Na", "4e", 0.2804, 0.5312, 0.1645], ["Ge", "4e", 0.4503, 0.1708, 0.6468], ["S", "4e", 0.115, 0.1435, 0.5485], ["S", "4e", 0.326, 0.5671, 0.6717], ["S", "4e", 0.4805, 0.6925, 0.1996]], "relaxed_in": "r²SCAN", "before_relaxation": {"source": "a calculated one from the Materials Project", "space_group": "P2_1/c", "cell": {"a": 6.865, "b": 15.323, "c": 5.811, "beta": 113.68}, "sites": [["Na", "4e", 0.049, 0.1675, 0.0191], ["Na", "4e", 0.2803, 0.5309, 0.1608], ["Ge", "4e", 0.4502, 0.1708, 0.6492], ["S", "4e", 0.1141, 0.1434, 0.5505], ["S", "4e", 0.3258, 0.5668, 0.6693], ["S", "4e", 0.4807, 0.6923, 0.1979]]}}, "values": {"formation_energy_eV_per_atom": -1.001, "energy_above_hull_meV_per_atom": 0, "cohesive_energy_eV_per_atom": 3.48, "band_gap_eV": 3.05, "gap_is_direct": true, "least_direct_gap_eV": 3.05, "density_g_per_cm3": 2.53, "volume_Å3_per_atom": 23.45, "magnetic_order": "none", "dimensions_of_bonding": 3, "is_polar": false, "nearest_neighbours_Å": {"Ge–S": 2.17, "Na–S": 2.8}, "neighbours": {"Na1": "5 S at 2.82 to 3.01 Å [distorted NaS₅ square pyramid]", "Na2": "6 S at 2.80 to 3.06 Å [NaS₆ octahedron, angles 71 to 107°]", "Ge": "4 S at 2.17 to 2.27 Å [GeS₄ tetrahedron, angles 97 to 120°]", "S1": "1 Ge at 2.18 Å and 5 Na at 2.89 to 3.03 Å", "S2": "1 Ge at 2.17 Å and 4 Na at 2.82 to 3.06 Å", "S3": "2 Ge at 2.26 and 2.27 Å (114° apart) and 2 Na at 2.80 and 3.01 Å"}, "shortest_distances_of_other_pairs_Å": {"Na–Ge": 3.33, "Na–Na": 3.68, "Ge–Ge": 3.79}, "lowest_mixture_of_other_formulas": [{"formula": "Na6Ge2S7", "space_group": "C2/c", "share_of_atoms": 0.625, "formation_energy_eV_per_atom": -1.096, "structure_is_from": "the Materials Project"}, {"formula": "Na2Ge2S5", "space_group": "Pna2_1", "share_of_atoms": 0.375, "formation_energy_eV_per_atom": -0.816, "structure_is_by_analogy": true}], "energy_above_that_mixture_meV_per_atom": -10}, "measured": ["Measured: density 2.6 g/cm³ (monoclinic, calculated from lattice parameters, X-ray).", "Measured: density 2.51 g/cm³ (monoclinic)."], "notes_on_the_results": {"notes": ["Through its 5 S, Na1 shares edges with 4 Na and 2 Ge, and corners with 8 Na (Na–S–Na 95 to 176°) and 2 Ge. Through its 6 S, Na2 shares edges with 5 Na and 2 Ge, and corners with 8 Na (Na–S–Na 95 to 176°) and 3 Ge. Through its 4 S, Ge shares edges with 4 Na, and corners with 5 Na and 2 Ge (Ge–S–Ge 114°).", "The Na₂Ge₂S₅ in the mixture lies 7 meV per atom below a measured form, which is in space group Cmcm (COD 1538474).", "Learned potentials relaxed some other structures of this formula and put them higher, and DFT didn't calculate them, so one may still be lower. The nearest is in space group C2/m, and is estimated to lie about 50 meV per atom higher.", "The relaxed crystal is itself among the listed phases, one from the Materials Project, and the Materials Project or the COD lists a sample in its space group.", "No moments survive from a start with parallel spins.", "The band gap is direct, at Γ."]}, "run_times": {"relaxation_and_ground_state": ["The learned potential PET-MAD, first guess at the structure, which DFT may not use (24 atoms): 13 s on 4 vCPUs (AMD EPYC).", "r²SCAN single point, 2 runs (24 atoms): 11 s (20 k-points, spin-polarised) and 17 s (84 k-points) on 16 vCPUs (AMD EPYC).", "r²SCAN relaxation (24 atoms, 20 k-points, 5 steps): 12 s on 16 vCPUs (AMD EPYC).", "r²SCAN single point with band energies (24 atoms, 20 k-points, bands at 55 k-points): 21 s on 16 vCPUs (AMD EPYC).", "r²SCAN single point with band energies (24 atoms, 20 k-points, bands at 5 k-points): 21 s on 4 vCPUs (AMD EPYC).", "Together these used 19 vCPU-minutes."]}}